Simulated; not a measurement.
{"formula": "BaMo4O8(PO4)2", "space_group": "I-42m", "property": "point defect", "of": {"defect": "Cl on O's site", "site": ["O", "8i", 0.1411, 0.1411, 0.2211]}, "method": {"name": "r²SCAN supercell at one k-point, searched from several starting structures in PBEsol, corrected for its size, and set against HSE06's band edges", "program": "VASP 6.6.1, with our DFT code for the band edges and the permittivity, and pydefect 0.10.1 for the correction"}, "notes": ["A charge more negative than −1 would be unusual for this defect, and isn't counted. Its last electrons may be trapped on the host's atoms beside it. Whether a charge more negative than −1 is stable isn't known, since that turns on an energy that this method can't give.", "Cl₂ and O₂ are taken as no richer than at 1000 K and 1 bar, and all else is at 0 K.", "Each charge's spin was chosen at a k-point that splits degenerate levels, and in PBEsol unless another came close there, so a higher one may be the true one. Only the nearest neighbours are listed, so longer bonds may be left out. In such a compound of Mo, HSE06's gap may be too wide as well as too narrow, and the levels' depths err with it. The edges' error also passes into the formation energies of charged states, and of those with a shallow or localised carrier.", "The remaining notes are on the crystal's structure and ground state.", "The gap in r²SCAN is typically 20 to 30% too narrow, by our tests."], "caution": "Some of these results are doubtful; see the notes after them.", "structure": {"cell": {"a": 7.475, "c": 11.254}, "sites": [["Ba", "2a", 0, 0, 0], ["Mo", "8i", 0.1219, 0.1219, 0.3697], ["P", "4c", 0, 0.5, 0], ["O", "8i", 0.1291, 0.1291, 0.5865], ["O", "8i", 0.1411, 0.1411, 0.2211], ["O", "16j", 0.1144, 0.3744, 0.9222]], "relaxed_in": "r²SCAN", "starting_structure": "a measured one from the Crystallography Open Database"}, "values": {"host_band_gap_eV": 3.21, "stable_charges": [1, 0, -1], "further_charges_may_be_stable": true, "transition_levels": [{"charges": "+1/0", "above_valence_band_eV": 1.19, "below_conduction_band_eV": 2.02}, {"charges": "0/-1", "above_valence_band_eV": 2.17, "below_conduction_band_eV": 1.05}], "formation_energy_with_fermi_level_at_valence_band_top_eV": {"+1": 0.36, "0": 1.55, "-1": 3.72}, "formation_energy_with_fermi_level_in_mid_gap_eV": 1.55, "growth_for_these_energies": {"favours_the_defect": "most", "chemical_potentials_from_elements_at_0_K_eV": {"Cl": -1.32, "O": -2.24}, "in_equilibrium_with": ["solid MoO₂ from the Materials Project", "solid Mo₃O₆(P₂O₇) (structure by analogy)", "solid BaMo₂O₃(PO₄)(P₂O₇) from Alexandria", "solid BaCl₂ from the Materials Project"]}, "unpaired_electrons": {"+1": 0, "0": 1, "-1": 2}, "capture_of_a_carrier": {"charge_before": 1, "captures": "electron", "zero_phonon_line_eV": 2.02, "relaxation_energy_eV": 0.68, "mean_phonon_energy_meV": 81, "huang_rhys_factor": 8.5, "classical_barrier_to_nonradiative_capture_eV": 0.66, "emission_peak_if_radiative_eV": 1.34, "emission_width_at_300_K_eV": 0.58}}, "ground_state": {"method": "r²SCAN", "program": "our DFT code", "energy_above_hull_meV_per_atom": 0, "magnetic_order": "none"}, "notes_on_the_results": {"notes": ["Charges from +1 to −3 were calculated, in a supercell of 92 atoms whose images lie 10.6 Å apart. There, at one mean-value k-point, away from Γ, VASP relaxed 21 defect structures with PBEsol, and then, with r²SCAN, the best at each charge that the defect held. A relaxation stops, often at its first step in the second functional, once it is predicted to gain under 4 meV more in the first or 8 meV in the second, and that gain is counted. One that runs out of steps may have up to 50 meV left. The size correction (after Kumagai and Oba) uses a static permittivity of 7.6 to 9.0 by axis. Of three sites it is on the one that is lowest at a charge of +1, by 0.16 and 0.80 eV in PBEsol. Its other charges were started only there, and on another site its levels may differ.", "Aligned by the mean electrostatic potential, HSE06's valence-band top lies 0.63 eV below r²SCAN's, and its conduction-band bottom 0.26 eV above r²SCAN's, whose gap is 2.32 eV with the supercell's settings. Unless it is said below, a deep level stays put while those edges move, so its depth changes by that edge's shift.", "At a charge of +1, it has 1 Mo at 2.19 Å, 1 O at 2.63 Å and 1 Ba at 3.12 Å, where O had 1 Mo at 1.69 Å and 1 Ba at 2.90 Å, and lies 0.3 Å off the site. At a charge of 0, with one unpaired electron and 75% of the atoms' spin on one Mo, it has 1 Mo at 2.24 Å, 1 O at 2.70 Å and 1 Ba at 3.05 Å, where O had 1 Mo at 1.69 Å, 1 O at 2.86 Å and 1 Ba at 2.90 Å, and lies 0.3 Å off the site. At a charge of −1, with two unpaired electrons and 75% of the atoms' spin on one Mo, it has 1 Mo at 2.32 Å, 1 O at 2.73 Å and 1 Ba at 3.02 Å, where O had 1 Mo at 1.69 Å, 1 O at 2.86 Å and 1 Ba at 2.90 Å. At a charge of −2, with one unpaired electron and 74% of the atoms' spin on one Mo, it has 1 Mo at 2.36 Å, 1 O at 2.84 Å and 1 Ba at 3.15 Å, where O had 1 Mo at 1.69 Å, 1 O at 2.86 Å and 1 Ba at 2.90 Å.", "At a charge of +1 the defect can capture an electron from the conduction-band bottom, which frees 2.02 eV. The atoms then move, by 2.2 amu^½ Å in mass-weighted distance, and give 0.68 eV to phonons, so the emission peaks at 1.34 eV. Of that relaxation, 0.26 eV is the correction for the cell's size, mostly for the ions' polarisation beyond it. The motion and its forces are only those within the cell. By the forces that set off that motion, the phonons' mean energy is 81 meV, and so the Huang–Rhys factor is 8.5. That makes the band 0.55 eV wide at half its height in the cold, and 0.58 eV at 300 K. The two states' parabolas cross 0.66 eV up, which is the classical barrier to capture without light. Any error in HSE06's gap passes into these energies. Stiff modes rule the phonons' mean energy, so the Huang–Rhys factor is a lower bound. The electron is taken from its band's edge, though by this method it first traps itself in this crystal, by 0.57 eV, which would lower the zero-phonon line by as much. In our tests in GaN, this method's emission peaks were 0.15 to 0.9 eV too low.", "These numbers aren't settled, and are only for information. With the Fermi level at the valence-band top, the formation energy came out at 6.56 eV at a charge of −2 and 10.59 eV at −3. Counted from the valence-band top, the runs put the level (−1/−2) at 2.85 eV."], "on_the_method": {"known_error": "Twenty donors' levels were 0.15 eV from measured ones on average, but the seven deeper than 0.1 eV were 0.4 off and the worst 1.4; formation energies were 0.5 eV off for Schottky and Frenkel pairs, nearly all in halides, and a like calculation of neutral oxygen vacancies was 0.8 eV off."}}, "run_times": {"this_property": ["Our DFT code, r²SCAN single point (23 atoms, 3×3×3 k-mesh): 10 s on 4 vCPUs (AMD EPYC).", "Our DFT code, HSE06 single point with band energies (23 atoms, 3×3×3 k-mesh, bands at 5 k-points): 2.1 min on 16 vCPUs (AMD EPYC).", "Our DFT code, r²SCAN single point with band energies (23 atoms, 75 k-points, bands at 4 k-points): 17 s on 4 vCPUs (AMD EPYC).", "Our DFT code, r²SCAN DFPT Γ-point phonons, permittivity and Born charges with their ground state (23 atoms, 75 k-points, further k-points of its own for the field's response): 71 s on 16 vCPUs (AMD EPYC).", "pydefect, finite-size charge corrections, 23 runs: 2 to 4 s each on 4 vCPUs (AMD EPYC), summing to 66 s.", "Its runs, timed or not, include those on the perfect crystal, and any on an element, but not those behind its hull of competing phases."]}}